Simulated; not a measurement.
{"material": "amorphous Si₃₆C₂₆N₂₆H₁₂ at 2.905 g/cm³", "family": "covalent amorphous films", "design": {"base": "Si", "second": "C", "second_percent": 26, "third": "N", "third_percent": 26, "fourth": "H", "fourth_percent": 12, "packing": 105}, "nominal_atomic_percent": {"C": 26.0, "H": 12.0, "N": 26.0, "Si": 36.0}, "method": "One cell of this glass, which learned potentials quenched from the melt and DFT then relaxed. One cell's values scatter about the glass's. Springs hindered gas molecules from forming while it was hot, and where there is Si they also hinder any O from bonding to C or H. The density is an input. So fast a quench leaves far more dangling bonds than a real film has, and the composition may really crystallise or unmix. VASP then calculated the cells in r²SCAN+rVV10 at one k-point, without spin. A cell counts as relaxed if no force is over 0.15 eV/Å. A learned potential proposes how the ions follow a strain or a field, and directions in which it slides are pinned. That can leave one cell's modulus a fifth too high. The moduli are Voigt's averages, an upper bound. Neighbours are counted within 0.4 Å of the sum of their covalent radii but not across four-membered rings, and their means are over the atoms other than hydrogen. The mean bond length averages each kind of bond's median, and leaves out bonds to hydrogen. The formation energy is from the elements' crystals and molecules, whose runs had their own cutoff and k-meshes, with no correction. The electrons' responses are plain r²SCAN's. The spectrum is of independent electrons on a finer mesh, with the empty bands raised by HSE06's shift. The index is at 633 nm, from ε∞ in a finite field, with that spectrum's dispersion. A defect's absorption can pull a cell's index below √ε∞.", "check_against_measurements": {"summary": "Against measurements on deposited films, at their measured densities, this method's mean error, and its root-mean-square error in a change, were: Young's modulus 15% high and 31% (9 cases, and 4 with no value); index 31% high and 76% (10 cases, and 7 with no value); dielectric constant κ 4% low and 23% (13 cases, and 1 with no value). Over amorphous materials of all sorts, they were 1% high and 2% for 50 bond lengths, and 1% high and 13% for 53 coordination numbers. The index did no better than predicting no change. No formation energy or thermal conductivity was compared.", "properties": {"Young's modulus": {"bar": "missed, with an error in a change of 31%, against a bar of 22% and 143% for predicting no change", "least_change_taken_as_resolved": "37%"}, "dielectric constant κ": {"bar": "missed, with an error in a change of 23%, against a bar of 15% and 40% for predicting no change", "least_change_taken_as_resolved": "27%"}, "mean bond length": {"bar": "missed, with an error in a change of 2.7% among films, against a bar of 2% and 22% for predicting no change", "least_change_taken_as_resolved": "4%"}, "mean coordination number": {"bar": "missed, with an error in a change of 13% (15% among films), against a bar of 10% and 69% for predicting no change", "least_change_taken_as_resolved": "17%"}}, "failed": {"refractive index": "an error in a change of 76%, against a bar of 3.5% and 18% for predicting no change"}}, "atoms_in_the_cell": {"C": 29, "H": 13, "N": 29, "Si": 40}, "density_g_per_cm3": 2.905, "youngs_modulus_gpa": 283.828, "mean_coordination": 3.714, "mean_bond_length_angstrom": 1.788, "formation_energy_ev_per_atom": -0.351, "pressure_gpa": 1.561, "bulk_modulus_gpa": 176.39, "shear_modulus_gpa": 115.207, "hse06_gap_between_levels_at_gamma_ev": 0.397, "failures": ["It gave no response to a field. Its gap in r²SCAN is under 0.25 eV, which is too narrow for a finite field."], "structure_from_the_learned_potential": {"cubic_cell_side_angstrom": 10.263, "positions_angstrom": {"C": [[9.478, 5.337, 0.933], [3.092, 1.623, 3.261], [3.921, 3.296, 0.861], [0.207, 9.964, 2.763], [7.481, 2.386, 5.516], [5.862, 0.936, 2.265], [5.393, 1.953, 9.114], [1.895, 5.681, 1.472], [8.74, 4.993, 8.557], [1.334, 6.27, 2.723], [5.759, 3.233, 3.367], [4.282, 6.592, 0.583], [9.562, 0.527, 6.631], [4.652, 4.134, 6.097], [0.653, 4.163, 9.627], [0.303, 7.236, 2.552], [6.188, 2.612, 8.207], [0.096, 6.884, 9.917], [9.837, 5.352, 9.669], [8.124, 9.864, 4.191], [3.055, 5.983, 8.346], [9.744, 6.903, 1.133], [4.01, 5.628, 3.286], [2.04, 1.814, 7.251], [8.306, 7.278, 3.389], [9.629, 7.855, 3.54], [9.66, 9.323, 3.955], [3.372, 7.029, 9.523], [4.864, 1.206, 5.577]], "H": [[9.216, 4.137, 8.052], [3.656, 3.677, 6.097], [3.801, 1.416, 5.697], [5.163, 6.633, 6.887], [2.565, 1.991, 6.302], [3.845, 10.164, 0.59], [2.784, 0.6, 3.517], [0.129, 3.253, 9.312], [5.877, 1.776, 10.086], [8.233, 2.903, 6.121], [7.614, 0.984, 9.688], [9.529, 0.138, 7.632], [10.007, 9.442, 1.919]], "N": [[1.0, 2.715, 2.061], [8.545, 1.875, 2.554], [1.201, 9.483, 8.615], [2.685, 2.79, 8.198], [1.799, 8.76, 0.816], [9.183, 5.356, 5.569], [3.046, 8.47, 3.317], [5.981, 8.033, 9.022], [7.547, 7.282, 6.901], [1.202, 4.856, 7.001], [3.924, 9.76, 7.88], [0.097, 7.274, 7.231], [1.987, 9.505, 5.834], [10.04, 0.674, 0.322], [5.742, 8.318, 2.683], [7.669, 9.413, 1.258], [2.528, 1.14, 0.152], [1.511, 4.155, 4.475], [7.067, 6.373, 0.903], [0.68, 1.518, 4.765], [6.47, 5.74, 4.922], [8.674, 8.98, 8.906], [4.667, 8.41, 5.694], [6.749, 9.898, 6.952], [4.583, 9.511, 0.34], [5.804, 5.221, 8.834], [6.97, 3.652, 0.596], [2.357, 6.774, 5.447], [8.157, 4.45, 3.133]], "Si": [[0.431, 10.122, 5.301], [1.986, 4.36, 8.411], [7.58, 2.942, 3.695], [4.675, 5.371, 7.534], [4.888, 1.627, 3.729], [2.327, 5.676, 4.119], [0.298, 2.077, 6.419], [10.217, 8.217, 8.633], [7.88, 0.521, 5.856], [1.827, 7.104, 0.192], [8.523, 10.195, 10.112], [6.186, 7.288, 5.719], [4.294, 7.376, 2.506], [3.656, 5.084, 1.474], [7.601, 0.469, 2.682], [1.681, 6.47, 6.995], [8.074, 7.585, 1.573], [7.836, 4.867, 1.454], [8.899, 6.226, 7.063], [10.065, 1.363, 1.969], [5.206, 4.726, 4.374], [3.623, 2.22, 9.487], [5.879, 6.538, 9.962], [0.259, 4.262, 5.754], [5.688, 2.845, 1.534], [4.364, 8.643, 9.144], [2.69, 2.12, 1.556], [1.33, 10.172, 10.177], [1.61, 2.582, 3.854], [6.982, 8.374, 4.002], [8.071, 5.692, 4.274], [5.777, 9.559, 1.496], [7.259, 8.571, 7.985], [5.067, 9.887, 6.512], [5.8, 2.643, 6.397], [3.063, 8.316, 5.085], [1.573, 8.728, 2.476], [7.049, 4.046, 9.085], [0.708, 4.306, 1.165], [2.293, 10.157, 7.434]]}}, "structure_relaxed_by_dft": {"cubic_cell_side_angstrom": 10.263, "positions_angstrom": {"C": [[9.439, 5.442, 0.898], [3.115, 1.608, 3.243], [3.934, 3.311, 0.839], [0.182, 9.955, 2.756], [7.469, 2.386, 5.506], [5.864, 0.938, 2.259], [5.408, 1.94, 9.117], [1.994, 5.825, 1.42], [8.771, 4.968, 8.554], [1.128, 5.93, 2.727], [5.753, 3.233, 3.35], [4.312, 6.628, 0.527], [9.543, 0.523, 6.643], [4.638, 4.134, 6.075], [0.634, 4.18, 9.784], [0.343, 7.234, 2.539], [6.194, 2.597, 8.204], [0.108, 6.915, 9.88], [9.838, 5.361, 9.68], [8.098, 9.834, 4.181], [3.038, 6.007, 8.356], [9.768, 6.963, 1.094], [3.999, 5.598, 3.255], [2.058, 1.828, 7.268], [8.311, 7.263, 3.368], [9.685, 7.781, 3.616], [9.661, 9.276, 3.959], [3.384, 7.064, 9.506], [4.856, 1.197, 5.557]], "H": [[9.245, 4.1, 8.065], [3.644, 3.672, 6.07], [3.784, 1.375, 5.659], [5.137, 6.632, 6.876], [2.569, 2.023, 6.316], [3.873, 10.22, 0.538], [2.802, 0.571, 3.437], [0.1, 3.246, 9.522], [5.909, 1.705, 10.076], [8.227, 2.901, 6.109], [7.633, 1.041, 9.687], [9.478, 0.145, 7.645], [9.962, 9.437, 1.915]], "N": [[1.017, 2.738, 2.129], [8.538, 1.877, 2.547], [1.198, 9.515, 8.597], [2.676, 2.819, 8.219], [1.821, 8.844, 0.787], [9.185, 5.31, 5.565], [2.995, 8.391, 3.308], [5.999, 8.054, 8.976], [7.569, 7.289, 6.884], [1.122, 4.858, 7.091], [3.937, 9.764, 7.849], [0.095, 7.294, 7.199], [1.978, 9.464, 5.835], [10.039, 0.688, 0.33], [5.697, 8.317, 2.701], [7.651, 9.43, 1.252], [2.534, 1.174, 0.151], [1.604, 4.037, 4.643], [7.055, 6.409, 0.888], [0.687, 1.469, 4.788], [6.477, 5.728, 4.915], [8.676, 9.018, 8.892], [4.652, 8.384, 5.667], [6.744, 9.903, 6.926], [4.603, 9.546, 0.312], [5.812, 5.232, 8.79], [6.965, 3.679, 0.584], [2.366, 6.702, 5.442], [8.136, 4.453, 3.116]], "Si": [[0.404, 10.072, 5.304], [1.923, 4.37, 8.505], [7.575, 2.945, 3.677], [4.641, 5.359, 7.517], [4.897, 1.619, 3.709], [2.27, 5.596, 4.086], [0.308, 2.035, 6.426], [10.222, 8.239, 8.606], [7.874, 0.514, 5.826], [1.837, 7.184, 0.204], [8.521, 10.227, 10.109], [6.174, 7.256, 5.721], [4.246, 7.358, 2.481], [3.659, 5.116, 1.426], [7.608, 0.45, 2.672], [1.663, 6.454, 6.99], [8.106, 7.602, 1.563], [7.823, 4.908, 1.447], [8.919, 6.213, 7.049], [10.085, 1.375, 1.991], [5.206, 4.73, 4.349], [3.626, 2.242, 9.5], [5.899, 6.565, 9.924], [0.269, 4.229, 5.794], [5.693, 2.837, 1.513], [4.378, 8.659, 9.126], [2.672, 2.158, 1.561], [1.33, 10.214, 10.166], [1.633, 2.523, 3.884], [6.981, 8.332, 3.99], [8.096, 5.702, 4.254], [5.759, 9.555, 1.512], [7.277, 8.593, 7.956], [5.065, 9.87, 6.474], [5.781, 2.644, 6.372], [3.028, 8.256, 5.068], [1.514, 8.664, 2.446], [7.062, 4.059, 9.086], [0.68, 4.552, 1.421], [2.3, 10.155, 7.421]]}}, "run_times": ["melt and quenches on learned NEPs in LAMMPS, and an anneal on PET-MAD-S 1.6, 6 runs (105 to 111 atoms): 3,077 to 5,247 s each on 4 vCPUs (AMD EPYC, Intel Xeon).", "r²SCAN+rVV10 relaxation in VASP, 6 runs (105 to 111 atoms): 258 to 2,140 s each on 16 vCPUs (AMD EPYC, Intel Xeon).", "r²SCAN response to a field in VASP, with no result, 2 runs: 71 to 163 s each on 16 vCPUs (AMD EPYC).", "r²SCAN+rVV10 elastic constants in VASP, 6 runs (105 to 111 atoms): 693 to 1,879 s each on 16 vCPUs (AMD EPYC).", "HSE06 levels in VASP, 4 runs (109 to 111 atoms): 90 to 592 s each on 16 vCPUs (AMD EPYC, Intel Xeon).", "r²SCAN optical spectrum in VASP, 4 runs (109 to 111 atoms): 359 to 468 s each on 16 vCPUs (AMD EPYC, Intel Xeon).", "r²SCAN response to a field in VASP, 2 runs (109 to 111 atoms): 831 to 1,245 s each on 16 vCPUs (AMD EPYC).", "r²SCAN+rVV10 force constants in VASP, 2 runs (109 to 111 atoms): 754 to 995 s each on 16 vCPUs (AMD EPYC)."]}